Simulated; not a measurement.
{"formula": "Cu2MgSe2", "space_group": "R-3m", "property": "Seebeck coefficient against doping and temperature", "of": {"carriers": "holes"}, "method": {"name": "Boltzmann equation at a constant relaxation time, on HSE06's bands with spin–orbit coupling, as our own script fitted them to its levels and r²SCAN's", "program": "Our DFT code and BoltzTraP2 26.3.1", "known_error": "In our tests on 16 doped crystals with gaps under 1 eV in r²SCAN, it missed 66 measured coefficients by 20 μV/K in the median, and nine in ten by under 70."}, "notes": ["BoltzTraP2 interpolated the bands from 210 k-points that symmetry leaves distinct, and misses further points near the edges by about 1 meV.", "Each mass is that of one parabolic band with as many holes and the same conductivity or Seebeck coefficient.", "The values without an axis are for grains of all orientations side by side.", "While one sign of carrier conducts, the coefficient depends on how the relaxation time changes with energy, and not on its length. The second set of values has scattering in proportion to the density of states, which in doped crystals missed measurements by more, nearly always falling short, and sometimes had the wrong sign.", "Doping only moves the Fermi level in the static crystal's bands, which is crude at 10²¹ per cm³. Phonon drag and polarons are left out, and whether the crystal can be so doped or so heated isn't calculated.", "The remaining notes are on the crystal's structure and ground state.", "r²SCAN puts Cu's and Ag's filled d levels too high, so such a compound's gap is typically 0.6 to 1.1 eV too narrow, and can close."], "caution": "Some of these results are doubtful; see the notes after them.", "structure": {"cell": {"a": 3.939, "c": 20.081}, "sites": [["Cu", "6c", 0, 0, 0.135], ["Mg", "3a", 0, 0, 0], ["Se", "6c", 0, 0, 0.2557]], "relaxed_in": "r²SCAN", "starting_structure": "a calculated one from the Alexandria database"}, "values": {"net_doping_per_cm3": [1e+18, 1e+19, 1e+20, 1e+21], "seebeck_coefficient_microvolt_per_K": {"300 K": [485, 306, 188, 70], "600 K": [670, 474, 289, 126], "900 K": [739, 542, 348, 168]}, "seebeck_coefficient_with_scattering_by_density_of_states_microvolt_per_K": {"300 K": [329, 145, 52, 34], "600 K": [501, 307, 150, 66], "900 K": [557, 407, 225, 96]}, "seebeck_coefficient_by_axis_microvolt_per_K": {"a": {"300 K": [457, 278, 168, 71], "600 K": [656, 460, 281, 128], "900 K": [735, 538, 345, 170]}, "c": {"300 K": [589, 399, 225, 67], "600 K": [697, 499, 302, 123], "900 K": [746, 549, 352, 166]}}, "conductivity_over_relaxation_time_1e18_per_ohm_m_s": {"300 K": [0.04, 0.38, 3.1, 33], "600 K": [0.033, 0.33, 3.2, 31], "900 K": [0.031, 0.31, 3.1, 29]}, "conductivity_over_relaxation_time_by_axis_1e18_per_ohm_m_s": {"a": {"300 K": [0.047, 0.43, 3.0, 30], "600 K": [0.032, 0.31, 3.0, 28], "900 K": [0.029, 0.29, 2.8, 27]}, "c": {"300 K": [0.026, 0.27, 3.3, 40], "600 K": [0.035, 0.35, 3.6, 37], "900 K": [0.035, 0.35, 3.5, 34]}}, "undoped_seebeck_coefficient_microvolt_per_K": {"900 K": -510}, "undoped_seebeck_coefficient_with_scattering_by_density_of_states_microvolt_per_K": {"900 K": -696}, "undoped_seebeck_coefficient_by_axis_microvolt_per_K": {"a": {"900 K": -530}, "c": {"900 K": -467}}, "undoped_conductivity_over_relaxation_time_1e18_per_ohm_m_s": {"900 K": 0.0022}, "undoped_conductivity_over_relaxation_time_by_axis_1e18_per_ohm_m_s": {"a": {"900 K": 0.0023}, "c": {"900 K": 0.0022}}, "undoped_carriers_of_each_sign_per_cm3": {"900 K": 9700000000000000.0}, "fermi_level_below_the_valence_band_top_eV": {"300 K": [-0.07, 0.0, 0.07, 0.22], "600 K": [-0.23, -0.11, 0.02, 0.2], "900 K": [-0.42, -0.24, -0.05, 0.17]}, "conductivity_mass_in_electron_masses": {"300 K": [0.7, 0.75, 0.91, 0.85], "600 K": [0.86, 0.86, 0.88, 0.9], "900 K": [0.92, 0.92, 0.92, 0.96]}, "seebeck_mass_in_electron_masses": {"300 K": [0.94, 1.1, 1.9, 2.4], "600 K": [2.0, 2.0, 2.2, 2.4], "900 K": [2.3, 2.3, 2.3, 2.4]}, "highest_power_factor_over_relaxation_time_1e10_W_per_m_K2_s": {"300 K": 18, "600 K": 50, "900 K": 83}, "doping_at_that_power_factor_per_cm3": {"300 K": 5e+20, "600 K": 9e+20, "900 K": 1e+21}, "seebeck_coefficient_at_that_power_factor_microvolt_per_K": {"300 K": 100, "600 K": 133, "900 K": 168}, "gap_of_these_bands_eV": 1.27}, "ground_state": {"method": "r²SCAN", "program": "our DFT code", "energy_above_hull_meV_per_atom": 71, "magnetic_order": "none"}, "repeats": [{"of": "Boltzmann transport at a constant relaxation time", "report": ["VASP repeated HSE06, without spin–orbit coupling and on a coarser k-mesh, at 63 of the fit's k-points, chiefly those near the carriers' band edges. Its levels near the edges there differ from our DFT code's by up to 40 meV, and the fit was made again with those differences added. What the finer mesh and the coupling do to the bands is still our DFT code's, and is unchecked. The interpolation, the sums and what is assumed of the scattering are the same for both codes.", "The bands then have a gap of 1.23 eV.", "At the same dopings, the Seebeck coefficients in μV/K are 491, 312, 190 and 70 at 300 K; 672, 476, 290 and 126 at 600 K; 739, 543, 348 and 168 at 900 K.", "Undoped, the coefficient is −494 at 900 K.", "The doped conductivities over the relaxation time, in 10¹⁸/(Ω m s), are 0.04, 0.37, 3.1 and 33 at 300 K; 0.033, 0.33, 3.2 and 31 at 600 K; 0.031, 0.31, 3.1 and 29 at 900 K."], "run_times": {"this_calculation": ["Our DFT code, HSE06 single point with band energies, 11 runs (5 atoms, 32 k-points): from 4 s to 17 s (both of those: bands at 6 k-points) on 16 vCPUs, summing to 87 s.", "BoltzTraP2, band interpolation and Boltzmann transport (5 atoms, 6 bands, 210 irreducible k-points): 11 s on 4 vCPUs (AMD EPYC).", "BoltzTraP2, band interpolation and search for valleys (5 atoms, 6 bands, 210 irreducible k-points): 10 s on 4 vCPUs (AMD EPYC)."]}}], "notes_on_the_results": {"notes": ["The bands are r²SCAN's, corrected by a fit to HSE06's own levels at 74 k-points. Near the edges the fit misses a point that is left out of it by about 9 meV, on average.", "The bands have a gap of 1.27 eV, against a gap of 0.67 eV in r²SCAN with spin–orbit coupling.", "Within 0.3 eV of their top, the valence bands have maxima at Γ (one valley), at Γ (one valley, 0.14 eV lower) and at a point near k = (0, 0.07, 0.01) (one valley, 0.20 eV lower). Here k is in the reciprocal axes of the conventional cell. Valleys with a barrier of under 15 meV between them count as one.", "At 900 K and light doping, the undoped crystal's own electrons and holes shrink the second set's values, which then hang on the gap.", "The undoped values hang on the gap, and the coefficient above all on the assumption that electrons and holes have the same relaxation time. At 900 K they hold only for a perfect crystal, since a real one's defects can outnumber so few carriers. At 300 and 600 K the gap is too wide for the sums to give them.", "The highest power factor is sought among the dopings of 10¹⁷ to 10²¹ per cm³ that give the coefficient the carriers' own sign, and leave the Fermi level within 0.5 eV of the gap. At 900 K it is still rising at one of those limits."]}, "run_times": {"this_property": ["Our DFT code, r²SCAN+SOC single point with band energies, 3 runs (5 atoms, 242 k-points): from 9 s (bands at 54 k-points) to 15 s (bands at 118 k-points) on 16 vCPUs (Intel Xeon), summing to 34 s.", "Our DFT code, r²SCAN+SOC single point with band energies, 3 runs (5 atoms, 242 k-points): from 18 s (bands at 16 k-points) to 23 s (bands at 11 k-points) on 4 vCPUs (Intel Xeon), summing to 62 s.", "Our DFT code, HSE06+SOC single point with band energies, 3 runs (5 atoms, 49 k-points, light settings): from 29 s (bands at 26 k-points) to 75 s (bands at 20 k-points) on 16 vCPUs, summing to 2.5 min.", "BoltzTraP2, band interpolation and Boltzmann transport (5 atoms, 6 bands, 210 irreducible k-points): 11 s on 4 vCPUs (AMD EPYC).", "BoltzTraP2, band interpolation and search for valleys (5 atoms, 6 bands, 210 irreducible k-points): 10 s on 4 vCPUs (AMD EPYC)."]}}